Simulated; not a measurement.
{"formula": "Cs2CrPu3O12", "space_group": "R-3m", "property": "magnetic ground state among collinear orders", "method": {"name": "r²SCAN", "program": "dft", "known_error": "On compounds of Ce, Yb and the actinides in our tests, it told rightly whether a magnet has a net moment or is an antiferromagnet in 29 of 41, and gave moments to 30 of 43 that have no magnetic order."}, "notes": ["The moments are spins alone, and a site's is that within a sphere whose radius is about 0.4 of its atom's shortest bond.", "A label such as O1 counts that element's sites, in the structure's order.", "The values with spin–orbit coupling rest on a further run, with no atom moved and the spins started along c. All the others leave it out. A small change in an actinide's spin doesn't show that the coupling matters little.", "A partly filled 5f shell has several states in r²SCAN, and a calculation can end in one that is up to 0.1 eV per atom above the lowest, with another gap and another ranking of the magnetic orders.", "The moments on plutonium are the spins alone, without the orbital moment, which opposes the spin and is usually as large or larger. The real moments on plutonium, and their order, may be quite different, or they may vanish.", "r²SCAN puts the filled 5f levels of plutonium too high and the empty ones too low, so the real gap may be much wider than r²SCAN's, as it was by 1.5 to 2 eV in our tests of three dioxides."], "caution": "Some of these results are doubtful; see the notes after them.", "structure": {"cell": {"a": 7.811, "c": 17.342}, "sites": [["Cs", "6c", 0, 0, 0.3725], ["Cr", "3a", 0, 0, 0], ["Pu", "9d", 0.5, 0, 0.5], ["O", "18h", 0.1191, 0.8809, 0.9379], ["O", "18h", 0.127, 0.873, 0.1965]], "relaxed_in": "r²SCAN", "starting_structure": "a calculated one from the Alexandria database"}, "values": {"magnetic_order": "ferromagnetic", "kind_of_order_is_decided_in_this_method": true, "net_moment_μB_per_formula_unit": 8.0, "magnetisation_T": 0.31, "site_moments_μB": {"Cr": 2.15, "Pu": [2.02, 1.42], "O1": [-0.1, -0.14], "O2": [-0.1, -0.14]}, "with_spin_orbit": {"sizes_of_spin_moments_μB": {"Cr": 2.16, "Pu": {"from": 1.3, "to": 1.86}}, "net_spin_moment_μB_per_formula_unit": 7.73}, "without_it_on_the_same_k_points": {"sizes_of_spin_moments_μB": {"Cr": 2.15, "Pu": {"from": 1.42, "to": 2.02}}, "net_spin_moment_μB_per_formula_unit": 8.0}, "list_of_orders_from_another_structure_or_filling": [{"order": "parallel spins", "energy_meV_per_magnetic_atom": 0}, {"order": "spins opposed in 1/6 of the Cr–Pu pairs at 3.66 Å and 1/3 of the Pu–Pu pairs at 3.89 Å", "energy_meV_per_magnetic_atom": 2.4}, {"order": "spins opposed in 1/3 of the Cr–Pu pairs at 3.66 Å and 1/3 of the Pu–Pu pairs at 3.89 Å", "energy_meV_per_magnetic_atom": 14.3}, {"order": "Cr opposed to Pu (spins opposed in all of the Cr–Pu pairs at 3.66 Å and none of the Pu–Pu pairs at 3.89 Å)", "energy_meV_per_magnetic_atom": 61}]}, "ground_state": {"method": "r²SCAN", "program": "dft", "energy_above_hull_meV_per_atom": 134}, "notes_on_the_results": {"notes": ["By their coarse meshes of k-points, the list's energies can be several meV off.", "The runs in the list of orders had another structure, spin state or filling of the orbitals than the ground state, so their energies don't measure the coupling of its spins.", "The pairs that O bridges at over 140° are Cr–O–Pu at 3.67 Å (143°).", "This is the lowest state found from nine collinear starts. The list's distances and energies, per Cr or Pu atom, are from rougher runs with fewer k-points, on the structure to which parallel spins first relaxed. With the two compared states relaxed and with the full k-points, the best other state lies 7.4 meV per Cr or Pu atom higher. The list leaves out further states, from +22 up. In the list, the states at 0 and +61 are metals.", "Parallel spins gain 67 meV per Cr or Pu atom by a distortion that changes the crystal's symmetry, to which an opposed order led, and the comparison allows for that. Much of that gain may come from another filling of the f orbitals, and not from the atoms' moves.", "A distortion to a lower symmetry strains the crystal by up to 0.9% and shifts atoms by up to 0.08 Å, which is averaged out in the structure that is given. Before that averaging, 1/3 of Pu has 6 O (2 at 1.96 and 4 at 2.03 Å) and 2/3 has 6 O (2 at 1.91, 2 at 2.10 and 2 at 2.19 Å); Cr has 6 O (2 at 1.92 and 4 at 1.95 Å)."]}}